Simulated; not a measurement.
{"property": "core-level binding energies and their shifts (XPS)", "surface": "bare Ge(100), with buckled dimers (p(2×2))", "species": "AlEt3 (triethylaluminium), after a reaction on the surface. It is split into C4H10Al (bonded to the surface's Ge) and C2H5 (bonded to the surface's Ge). Within the adsorbate 1 Al–C bond opened.", "structure_from": "r²SCAN+rVV10 in our DFT code relaxed it, after a search with a learned potential. That search was for the whole adsorbate and met this product on the way, so other products may lie lower, and the barrier to it wasn't calculated. In that functional it lies at -2.31 eV from the clean slab and the free adsorbate.", "series": ["Core levels of the products of the adsorption of compounds of Al on bare Ge(100), with buckled dimers (p(2×2)), changing the ligands", "Core levels of the products of the adsorption of AlEt3 on the bare (100) faces of group IV, changing the crystal", "Core levels of the products of the adsorption of AlEt3 on Ge(100), changing how the surface is ended"], "slab": "The slab was cut from the bulk crystal, with 7 atomic layers and an H-capped back. The lowest 2 layers and their H are held. Here its cell has 56 Ge, 31 H, Al and 6 C in all, on 1.28 nm², which makes 0.78 of the added species per nm². The p(2×2) buckling stands in for the real face's closely related c(4×2).", "definition": "A binding energy is the energy that takes one electron out of that atom's core shell, with the other electrons relaxed and the nuclei held, as in the main line of an X-ray photoelectron spectrum (XPS). It counts from the clean face's vacuum level, with the substrate's own lines held where they are on the clean face, as spectra are aligned in practice. A measured spectrum counts from the sample's Fermi level, and so lies several eV lower, so it's the distances between the lines here, the substrate's included, that compare with one. A shift is this line less the other, so that a positive one is a higher binding energy. Its initial-state part is the change in the depth of the shell's Kohn–Sham level without a hole, and its final-state part is the rest, which is negative where the hole is better screened. Satellites, multiplets and vibrations are left out.", "method": "Plane-wave PAW DFT in VASP 6.6.1, in r²SCAN, HSE06 and PBEsol, all on that one structure, with a cutoff of 450 eV, real-space projectors, Gaussian smearing of 0.05 eV, a shifted 2×2 mesh, and the Coulomb kernel cut off across the vacuum. The PAW files are Ge_d, H, Al_GW and C. Each energy is the difference of two self-consistent total energies, with and without the hole (ΔSCF). The hole is spherical and has no spin, and the rest of the core is frozen. The runs have no spin. The electron leaves the slab. Our own classical correction turns the thin slab, with a hole in every cell, into a thick solid with one hole. It treats the hole as a charge in a layered dielectric (after Komsa and Pasquarello, Phys. Rev. Lett. 110, 095505, 2013), whose permittivity is the slab's own answer to a field in r²SCAN. With a hole the bands' fillings are held, with few or no empty bands, so VASP's warnings of too few bands and of their order are expected. The energy is minimised until a step gains under 3 meV, or for at most 16 steps (twice, if those still gain over 30), in PBEsol from the ground state's orbitals, and then in each other functional from the last one's. That aims at the state which grows out of the ground state, though where the hole pulls an empty level down, electrons can drift into it. Ge's 3d shell is in the valence, so a hole in its 3p shell stands in for one in 3d. HSE06 took one point of that mesh, plus r²SCAN's change from there to the whole mesh. Charges are Bader's, from critic2, and count the hole's own. They're only a rough guide to a shift, since a hole makes its atom's basin swell, and the border between two atoms of one element moves easily. So a species' gain of Bader electrons overstates what the hole draws from the slab, most of all where its atom is bonded to the surface. A bond here is a distance within about 0.4 Å of the sum of two covalent radii. For H that is 0.3 Å, so a line's fragment may be named without an H that bridges to the surface.", "scale": "The calculation gives only differences, so each functional is made to match one measured line of each element, which no shift depends on: Al 2p3/2 at 72.7 eV from the Fermi level in aluminium (as given by Preobrajenski et al., 2021), with HSE06 made to match r²SCAN on AlCl3 gas instead; C 1s at 290.84 eV in CH4 gas (as given by Wang and Chong, 2025); Ge 3d5/2 at 36.85 eV in GeH4 gas (our estimate from the unresolved doublet's 36.9 eV in Perry and Jolly, 1973, on a later calibration). ", "known_errors": "Our lab check was on bare and ended faces of Si, Ge, diamond and SiC, small organic molecules on Si and Ge, and bare III–V faces. r²SCAN missed 31 measured shifts between two lines of one element in one sample by 0.12 eV on average, or 25% of their mean size (HSE06 by 0.12 eV and PBEsol by 0.14 eV), and by 0.6 at most, and had the right sign in 24 of the 25 of 0.2 eV or more. It missed 6 distances between lines of unlike elements by 0.17 eV on average, or 0.06% (HSE06 by 0.16 eV and PBEsol by 0.24 eV), and by 0.3 at most. In a change of those from one species or surface to another it missed by 0.23 eV, or 25% of the changes' mean size. That met our own marks. It had no case like this one, with such a species on this sort of substrate, so these values' errors may be larger. The scale of Al is set in a metallic crystal, and carries over to other materials less well. On such scales r²SCAN's binding energies of gases were off from measurements by -0.1 to +0.1 eV for Sn, -1.2 to -0.3 eV for Ti, -1.1 to -0.3 eV for Cr, +0.3 to +0.4 eV for Fe and +0.2 to +0.9 eV for Co (at most 0.3%), and no other element was tested. A distance between such a line and another element's has that error too, and shifts between like compounds should be surer. On the molecules by which we chose the PAW files, r²SCAN's shifts differed on average from those of all-electron PySCF, whose whole core relaxes, by 0.15 eV for Al (6%; 6 molecules; 0.09 eV in the final-state part alone), 0.05 eV for C (1%; 10 molecules; 0.03 eV in the final-state part alone) and 0.04 eV for Ge (1%; 5 molecules; 0.10 eV in the final-state part alone). In tests on a few insulators and semiconductors, a line moved by 0.03 eV on average and 0.16 at most with the holes twice as far apart, at the same coverage (21 holes, in PBEsol); by 0.03 eV on average and 0.10 at most with a thicker slab (9 holes, in PBEsol); by 0.01 eV on average and 0.08 at most with a finer k-mesh (15 holes, in PBEsol); by 0.03 eV on average and 0.13 at most with a cutoff of 600 eV and exact projectors (9 holes, in r²SCAN). No shift of a surface species from a free molecule was checked against measurements, and such a one also has the error of the face's vacuum level. The lines are for this coverage, and include the field of the species in the other cells. In three PBEsol tests outside metals, a quarter of the coverage moved a line by 0.14 to 0.37 eV, or 14 to 27% of the species' change to the vacuum level. A line also depends on its structure: bonds 0.02 Å shorter moved one molecule's Hf 4f by 0.22 eV.", "substrate": {"about": "Its own lines are of a hole on one atom near the clean slab's middle, which is only 4 Å under its outermost atoms, moved by their initial-state shifts to the mean of that element's atoms there.", "binding_energy_eV": {"Ge 3d5/2": {"r²SCAN": 33.8, "HSE06": 33.82, "PBEsol": 33.82}}, "standard_deviation_of_those_atoms'_levels_in_r²SCAN_eV": {"Ge": 0.07}, "electronic_permittivity_in_the_slab's_middle_in_r²SCAN": 15.5, "change_of_the_vacuum_level_from_the_clean_face's_in_r²SCAN_eV": -0.51}, "lines": [{"line": "Al 2p3/2", "atom": "Al1", "which_is": "Al in C4H10Al, bonded to 2 C, and to Ge of the surface", "atoms_like_it_with_itself": 1, "bond_lengths_ang": {"C": [1.96, 1.96], "surface Ge": [2.44]}, "height_over_the_clean_face's_outermost_heavy_atom_ang": 1.4, "binding_energy_eV": {"r²SCAN": 77.81, "HSE06": 77.79, "PBEsol": 77.71}, "shifts": [{"from": "free AlEt3's Al bonded to 3 C", "eV": {"r²SCAN": -1.1, "HSE06": -1.09, "PBEsol": -1.17}, "initial-state_part_in_r²SCAN_eV": 1.33, "final-state_part_in_r²SCAN_eV": -2.43}], "in_r²SCAN": {"bader_charge_without_and_with_the_hole_e": [2.08, 1.47], "species'_gain_of_bader_electrons_with_the_hole": 1.03, "correction_for_the_hole's_images_already_included_eV": 2.46}}, {"line": "C 1s", "atom": "C2", "which_is": "C in C2H5, bonded to 2 H and C, and to Ge of the surface", "atoms_like_it_with_itself": 1, "bond_lengths_ang": {"H": [1.09, 1.09], "C": [1.52], "surface Ge": [1.98]}, "height_over_the_clean_face's_outermost_heavy_atom_ang": 1.5, "binding_energy_eV": {"r²SCAN": 288.64, "HSE06": 288.63, "PBEsol": 288.69}, "shifts": [{"from": "free AlEt3's C bonded to 2 H, C and Al", "eV": {"r²SCAN": -0.72, "HSE06": -0.77, "PBEsol": -0.79}, "initial-state_part_in_r²SCAN_eV": 1.4, "final-state_part_in_r²SCAN_eV": -2.12}], "in_r²SCAN": {"bader_charge_without_and_with_the_hole_e": [-0.35, -1.18], "species'_gain_of_bader_electrons_with_the_hole": 0.45, "correction_for_the_hole's_images_already_included_eV": 2.51}}, {"line": "C 1s", "atom": "C3", "which_is": "C in C4H10Al, bonded to 2 H, C and Al", "atoms_like_it_with_itself": 2, "bond_lengths_ang": {"H": [1.1, 1.1], "C": [1.53], "Al": [1.96]}, "height_over_the_clean_face's_outermost_heavy_atom_ang": 1.7, "binding_energy_eV": {"r²SCAN": 288.39, "HSE06": 288.41, "PBEsol": 288.42}, "shifts": [{"from": "free AlEt3's C bonded to 2 H, C and Al", "eV": {"r²SCAN": -0.97, "HSE06": -0.98, "PBEsol": -1.05}, "initial-state_part_in_r²SCAN_eV": 0.85, "final-state_part_in_r²SCAN_eV": -1.82}], "in_r²SCAN": {"bader_charge_without_and_with_the_hole_e": [-0.65, -1.35], "species'_gain_of_bader_electrons_with_the_hole": 0.22, "correction_for_the_hole's_images_already_included_eV": 2.62}}, {"line": "C 1s", "atom": "C4", "which_is": "C in C2H5, bonded to 3 H and C", "atoms_like_it_with_itself": 1, "bond_lengths_ang": {"H": [1.09, 1.09, 1.09], "C": [1.52]}, "height_over_the_clean_face's_outermost_heavy_atom_ang": 1.6, "binding_energy_eV": {"r²SCAN": 289.26, "HSE06": 289.23, "PBEsol": 289.21}, "shifts": [{"from": "free AlEt3's C bonded to 3 H and C", "eV": {"r²SCAN": -1.09, "HSE06": -1.12, "PBEsol": -1.15}, "initial-state_part_in_r²SCAN_eV": 0.68, "final-state_part_in_r²SCAN_eV": -1.77}], "in_r²SCAN": {"bader_charge_without_and_with_the_hole_e": [0.13, -1.11], "species'_gain_of_bader_electrons_with_the_hole": 0.22, "correction_for_the_hole's_images_already_included_eV": 2.6}}, {"line": "C 1s", "atom": "C5", "which_is": "C in C4H10Al, bonded to 3 H and C", "atoms_like_it_with_itself": 2, "bond_lengths_ang": {"H": [1.09, 1.09, 1.09], "C": [1.53]}, "height_over_the_clean_face's_outermost_heavy_atom_ang": 1.8, "binding_energy_eV": {"r²SCAN": 289.34, "HSE06": 289.34, "PBEsol": 289.28}, "shifts": [{"from": "free AlEt3's C bonded to 3 H and C", "eV": {"r²SCAN": -1.0, "HSE06": -1.01, "PBEsol": -1.09}, "initial-state_part_in_r²SCAN_eV": 0.7, "final-state_part_in_r²SCAN_eV": -1.7}], "in_r²SCAN": {"bader_charge_without_and_with_the_hole_e": [-0.01, -1.11], "species'_gain_of_bader_electrons_with_the_hole": 0.13, "range_of_the_like_atoms'_initial-state_shifts_from_this_one_eV": [0.0, 0.09], "correction_for_the_hole's_images_already_included_eV": 2.67}}, {"line": "Ge 3d5/2", "atom": "Ge6", "which_is": "surface Ge bonded to 3 Ge, and to C of the species", "atoms_like_it_with_itself": 1, "bond_lengths_ang": {"Ge": [2.46, 2.46, 2.5], "species C": [1.98]}, "height_over_the_clean_face's_outermost_heavy_atom_ang": -0.4, "binding_energy_eV": {"r²SCAN": 33.71, "HSE06": 33.75, "PBEsol": 33.74}, "shifts": [{"from": "the substrate's own line", "eV": {"r²SCAN": -0.09, "HSE06": -0.07, "PBEsol": -0.08}, "initial-state_part_in_r²SCAN_eV": -0.25, "final-state_part_in_r²SCAN_eV": 0.16}], "in_r²SCAN": {"bader_charge_without_and_with_the_hole_e": [0.38, 0.05], "correction_for_the_hole's_images_already_included_eV": 2.3}}, {"line": "Ge 3d5/2", "atom": "Ge7", "which_is": "surface Ge bonded to 3 Ge, and to Al of the species", "atoms_like_it_with_itself": 1, "bond_lengths_ang": {"Ge": [2.46, 2.5, 2.51], "species Al": [2.44]}, "height_over_the_clean_face's_outermost_heavy_atom_ang": -0.3, "binding_energy_eV": {"r²SCAN": 33.58, "HSE06": 33.64, "PBEsol": 33.63}, "shifts": [{"from": "the substrate's own line", "eV": {"r²SCAN": -0.22, "HSE06": -0.18, "PBEsol": -0.2}, "initial-state_part_in_r²SCAN_eV": -0.26, "final-state_part_in_r²SCAN_eV": 0.04}], "in_r²SCAN": {"bader_charge_without_and_with_the_hole_e": [-0.54, -0.76], "correction_for_the_hole's_images_already_included_eV": 2.3}}], "agreement_of_the_functionals": {"shifts_whose_sign_they_agree_on": 6, "shifts_whose_sign_they_disagree_on": 0, "other_shifts_within_0.1_eV_of_zero_in_one_or_more": 1, "their_mean_span": "0.06 eV, or 8% of the shifts' mean size"}, "clean_face's_top_atoms'_binding_energies_in_r²SCAN_eV": ["Ge bonded to 3 Ge, 0.0 Å deep: 33.29", "Ge bonded to 4 Ge, 1.6 Å deep: 33.65", "Ge bonded to 3 Ge, 0.8 Å deep: 33.86"], "structure": {"about": "In Å, with z along the outward normal. The atoms with lines are numbered, and the rest of the species and the slab's nearest atoms follow.", "cell_ang": [[11.313, 0.0, 0.0], [0.0, 11.313, 0.0], [0.0, 0.0, 24.0]], "atoms": ["Al1 0.00 0.00 0.00", "C2 -2.39 3.88 0.05", "C3 1.74 -0.85 0.32", "C4 -3.43 4.99 0.15", "C5 2.93 0.12 0.35", "Ge6 -1.97 3.45 -1.83", "Ge7 -0.16 1.73 -1.72", "H -3.09 5.91 -0.33", "H -4.37 4.70 -0.34", "H -3.67 5.23 1.19", "H -2.74 2.96 0.52", "H -1.46 4.17 0.53", "C -1.90 -2.04 0.94", "C -1.62 -0.53 0.97", "H -1.05 -2.62 1.30", "H -2.77 -2.32 1.54", "H -2.10 -2.40 -0.08", "H -2.50 0.02 0.62", "H -1.48 -0.22 2.01", "H 3.00 0.70 -0.57", "H 2.83 0.85 1.17", "H 3.89 -0.39 0.49", "H 1.69 -1.43 1.25", "H 1.89 -1.60 -0.47", "Ge -3.85 2.40 -3.02", "Ge -0.91 5.33 -3.03", "Ge 1.69 2.58 -3.09", "Ge -1.06 -0.17 -3.11", "Ge -7.45 -2.38 -2.28", "Ge -3.20 -1.00 -2.25", "Ge -9.57 -3.28 -3.06", "Ge -5.76 -4.04 -1.42", "Ge -6.55 -0.25 -3.04", "Ge -4.86 0.71 -1.43"]}, "run_times": ["the ground state of a slab in VASP, in PBEsol and then r²SCAN, with its answer to a field (94 atoms): 1,612 s on 16 vCPUs (Intel Xeon).", "the ground state of a slab in VASP, in PBEsol and then r²SCAN and then HSE06 (94 atoms): 2,256 s on 16 vCPUs (AMD EPYC).", "a core hole of a slab in VASP, in PBEsol and then r²SCAN, 7 runs (94 atoms): 512 to 845 s each on 16 vCPUs (AMD EPYC, Intel Xeon).", "a core hole of a slab in VASP, in PBEsol and then r²SCAN and then HSE06, 7 runs (94 atoms): 1,237 to 2,431 s each on 16 vCPUs (AMD EPYC, Intel Xeon)."]}